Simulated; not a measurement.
{"formula": "V5W4Al", "space_group": "P4/mmm", "property": "orbital make-up of the electronic states", "method": {"name": "r²SCAN, with Löwdin's projections of the states", "program": "our DFT code", "known_error": "In our tests on 61 crystals, our DFT code and VASP agreed within 0.05 eV on a centre and 1 point on a share nine times in ten, but another choice of orbitals often changes a share by 10 to 60% of itself, and typically moves a centre by 0.1 eV, or by 0.3 for an early metal's d and 0.7 for a metal's p."}, "notes": ["Our DFT code projects the states on free atoms' orbitals, made orthogonal by Löwdin's method, and our own script averages over energy, so counts and shares are approximate.", "A shell's centre is the mean energy of the middle 80% of its filled states, over all its element's atoms, and its marks are the means around their 10% and 90% points. Its count includes its share of the bonds, so a formally empty shell has one too.", "Energies are from the Fermi level, and states are counted down to −17 eV. A shell may have gaps between its marks, so its centre is a mean and needn't be a level. Weight in a distant band can pull a mark far out, and the centre too.", "Densities of states are of both spins, and are converged to about 5%, except beside narrow peaks and in dips. Those at the Fermi level are averaged over about 0.1 eV, so beside a steep edge they take in its tail.", "The rest of the states lies in shells that aren't named, such as most elements' outer s, or in no orbital, as between the atoms. Most metals' empty p shells aren't projected on, so their neighbours' counts and shares take in part of that weight.", "These states are calculated without spin–orbit coupling, which would split W 5d."], "caution": "The crystal's structure or ground state is in some doubt; see the notes after the results.", "values": {"filled_shells": {"V 3d": {"electrons_per_atom": 3.9, "centre_eV": -1.73, "lower_mark_eV": -3.8, "upper_mark_eV": -0.4}, "W 5d": {"electrons_per_atom": 5.0, "centre_eV": -2.26, "lower_mark_eV": -4.1, "upper_mark_eV": -0.6}, "Al 3p": {"electrons_per_atom": 2.5, "centre_eV": -3.16, "lower_mark_eV": -6.5, "upper_mark_eV": -0.9}}, "states_at_the_fermi_level_per_eV_per_atom": 0.62, "mean_states_per_eV_per_atom_in_ranges_from_the_fermi_level": {"−1.5 to 0 eV": 1.2, "−0.3 to 0 eV": 0.77, "0 to 0.3 eV": 0.6, "0 to 1.5 eV": 0.62}, "shares_at_the_fermi_level_percent": {"V 3d": 56, "W 5d": 27, "Al 3p": 2, "the rest": 15}, "states_at_the_fermi_level_per_eV_per_atom_of_its_element": {"V 3d": 0.7, "W 5d": 0.43, "Al 3p": 0.11}}, "structure": {"cell": {"a": 3.101, "c": 15.024}, "sites": [["V", "1a", 0, 0, 0], ["V", "2g", 0, 0, 0.2017], ["V", "2g", 0, 0, 0.3983], ["W", "2h", 0.5, 0.5, 0.1014], ["W", "2h", 0.5, 0.5, 0.3051], ["Al", "1d", 0.5, 0.5, 0.5]], "relaxed_in": "r²SCAN", "starting_structure": "a calculated one from the Alexandria database"}, "ground_state": {"method": "r²SCAN", "program": "our DFT code", "energy_above_hull_meV_per_atom": 51, "magnetic_order": "antiferromagnetic"}, "notes_on_the_results": {"notes": ["Within 1.5 eV of the Fermi level the density of states, per eV and atom and averaged over about 0.1 eV, is highest (1.55) at −1.00 eV. It stays above half of that from −2.63 to −0.18 eV, which reaches beyond those 1.5 eV. Within 1.5 eV of the Fermi level it is lowest (0.34) at +1.35 eV.", "The remaining notes are on the crystal's structure and ground state.", "DFT often gives a metal weak moments that the real one lacks, so this one's may not be real."]}, "run_times": {"this_property": ["Our DFT code, r²SCAN single point with density of states (10 atoms, 363 k-points, 2,205-point k-mesh for the density of states, spin-polarised): 64 s on 16 vCPUs (AMD EPYC)."]}}